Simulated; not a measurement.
{"formula": "BaMn2Sb2", "space_group": "I4/mmm", "property": "sound speeds, the Debye temperature, and rough estimates of the thermal conductivity", "method": {"name": "Christoffel's equation for sound, starting from the crystal as relaxed in BLYP", "program": "dft", "run_in": "BLYP", "by_quantity": ["Debye temperature, longitudinal speed of sound, transverse speed of sound: BLYP, from the elastic constants"], "in_general": "The elastic constants, from strained cells in the ground state's own method, give the speeds and the Debye temperature. Cahill's model gives the conductivity of a glass, and Slack's formula a rough one for the crystal, with no scattering calculated and the anharmonicity guessed from Poisson's ratio. In our test on 51 measured crystals, with r²SCAN's elastic constants, Slack's was typically off by a factor of 2.6, either way. The ground state's own program gives the stresses. Our own scripts fit the elastic constants to them, and apply the published formulas."}, "values": {"longitudinal_sound_speed_of_a_polycrystal_in_km/s": 3.1, "shear_sound_speed_of_a_polycrystal_in_km/s": 1.65, "Debye_mean_of_the_sound_speeds_in_km/s": 1.81, "highest_sound_speed_in_any_direction_in_km/s": 3.55, "lowest_sound_speed_in_any_direction_in_km/s": 1.42, "acoustic_impedance_of_a_polycrystal_in_MRayl": 17.3, "Debye_temperature_from_the_elastic_constants_in_K": 175, "least_lattice_thermal_conductivity_at_300_K_by_Cahill's_model_in_W/(m_K)": 0.37, "lattice_thermal_conductivity_at_300_K_by_Slack's_formula_in_W/(m_K)": 1.7}, "structure": {"cell": {"a": 4.464, "c": 14.631}, "sites": [["Ba", "2a", 0, 0, 0], ["Mn", "4d", 0, 0.5, 0.25], ["Sb", "4e", 0, 0, 0.3602]], "relaxed_in": "BLYP", "starting_structure": "a calculated one from the Materials Project"}, "notes_on_the_results": {"notes": ["Sound, from the elastic constants by the DFT code's BLYP: in a polycrystal 3.10 km/s lengthwise and 1.65 in shear, from a bulk modulus of 33.7 GPa, a shear modulus of 15.1 GPa and a density of 5.59 g/cm³. Its acoustic impedance is 17.3 MRayl.", "The three waves' speeds in km/s are 3.55, 1.58 and 1.42 along a; 2.94, 1.42 and 1.42 along c. Over all directions they range from 1.42 to 3.55.", "Debye temperature: 175 K, from a mean speed of 1.81 km/s, which is over the single crystal's directions and weights the slowest waves most.", "Cahill's model gives 0.37 W/(m K) at 300 K for the conductivity that its lattice would have as a glass, which is roughly the least that it could have.", "Slack's formula gives 1.7 W/(m K) at 300 K, for 5 atoms in the primitive cell and a Grüneisen parameter of 1.80, which is only guessed from Poisson's ratio, 0.30. No scattering of phonons was calculated."]}, "run_times": {"this_calculation": ["BLYP relaxation in a fixed cell for the elastic constants, 5 runs (5 atoms, 15×15×15 k-mesh, spin-polarised): from 48 s (1 step) to 7.2 min (4 steps) on 16 vCPUs, summing to 17 min."]}}